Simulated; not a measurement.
{"formula": "ZnIn2Te3Se", "space_group": "P1", "property": "surface energy and band edges", "of": {"face": "(1 0 1)", "terminations": ["Se, with In at 0.78 Å beneath it as cut", "Te, with Zn at 0.65 Å beneath it as cut"]}, "method": {"name": "r²SCAN+rVV10 on a slab", "program": "dft"}, "notes": ["The cut breaks 2.4 In–Te (2.79 Å) and 2.4 Zn–Se (2.47 Å) bonds per nm², for the two new faces together.", "The slab's two sides differ, so its energy and stress are their means, and any pair of numbers is in the order of the terminations.", "The slab is bare and stoichiometric. A learned potential (PET-OMat) chose its cut.", "The values leave out spin–orbit coupling.", "The remaining notes are on the crystal's structure and ground state.", "The gap in r²SCAN+rVV10 is typically 20 to 30% too narrow, by our tests.", "With spin–orbit coupling a gap in r²SCAN+rVV10 is usually too narrow, so it needn't be nearer the real one than the gap without."], "caution": "Some of these results are doubtful; see the notes after them.", "values": {"mean_surface_energy_J_per_m2": null, "ionisation_energy_eV": null, "electron_affinity_eV": null}, "structure": {"cell": {"a": 6.047, "b": 6.06, "c": 7.409, "alpha": 65.96, "beta": 65.98, "gamma": 89.43}, "sites": [["Zn", "1a", 0, 0, 0], ["In", "1a", 0.2355, 0.7572, 0.4841], ["In", "1a", 0.4818, 0.5195, 0.9975], ["Te", "1a", 0.393, 0.3567, 0.7263], ["Te", "1a", 0.6425, 0.1416, 0.2621], ["Te", "1a", 0.8585, 0.9348, 0.7283], ["Se", "1a", 0.0877, 0.6283, 0.247]], "relaxed_in": "r²SCAN+rVV10", "starting_structure": "a calculated one from the Open Quantum Materials Database", "slab": {"atoms": 28, "thickness_A": 21.6, "surface_cell": {"a": 6.06, "b": 7.42, "gamma": 66.5}}}, "ground_state": {"method": "r²SCAN+rVV10", "program": "dft", "energy_above_hull_meV_per_atom": 9, "magnetic_order": "none"}, "notes_on_the_results": {"notes": ["As cut, the slab has an electric field inside, from a polar cut or from charge that passes between its sides, and it wasn't relaxed. Another termination of this face needn't have one. Such a field tilts a slab's levels, and makes its energy depend on its thickness. So its figures are unreliable, and none is given as a value."], "on_the_method": {"known_error": "None applies, since it gives no value."}}, "run_times": {"this_property": ["The learned potential PET-OMat, first guess at the structure, which DFT may not use (7 atoms): 9 s on 4 vCPUs (AMD EPYC).", "The learned potential PET-OMat, screening and relaxations of candidate slabs, 6 runs (at most 128 atoms): from 36 s (1 face) to 3.4 min (13 faces) on 16 vCPUs, summing to 7.4 min.", "r²SCAN+rVV10 single point, 31 runs: from 16 s (14 atoms, 32 k-points) to 6.9 min (56 atoms, 45 k-points, cell with vacuum) on 16 vCPUs, summing to 47 min.", "r²SCAN+rVV10 single point, 6 runs (7 atoms): from 10 s to 24 s (both of those: 60 k-points) on 4 vCPUs (Intel Xeon), summing to 98 s.", "r²SCAN+rVV10 relaxation in a fixed cell, 2 runs (6 k-points, cell with vacuum): 2.0 min (42 atoms, 7 steps) and 2.5 min (56 atoms, 8 steps) on 16 vCPUs (Intel Xeon).", "r²SCAN+rVV10 single point with band energies (56 atoms, 8 k-points, bands at 17 k-points, cell with vacuum): 3.3 min on 16 vCPUs (Intel Xeon).", "r²SCAN+rVV10 single point with band energies, 2 runs (7 atoms, bands at 1 k-point): 8 s (36 k-points) and 22 s (100 k-points) on 4 vCPUs (Intel Xeon).", "HSE06 single point with band energies (7 atoms, 100 k-points, bands at 3 k-points): 33 s on 32 vCPUs (AMD EPYC).", "HSE06 single point (42 atoms, 2 k-points, cell with vacuum): 71 s on 16 vCPUs (Intel Xeon).", "Together these used 17 vCPU-hours.", "These runs were for 10 cuts of its faces together."]}}